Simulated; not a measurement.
{"formula": "SiS2", "space_group": "C2", "property": "orbital make-up of the electronic states", "method": {"name": "r²SCAN+rVV10, with Löwdin's projections of the states", "program": "our DFT code", "known_error": "In our tests on 61 crystals, our DFT code and VASP agreed within 0.05 eV on a centre and 1 point on a share nine times in ten, but another choice of orbitals often changes a share by 10 to 60% of itself, and typically moves a centre by 0.1 eV, or by 0.3 for an early metal's d and 0.7 for a metal's p."}, "notes": ["Our DFT code projects the states on free atoms' orbitals, made orthogonal by Löwdin's method, and our own script averages over energy, so counts and shares are approximate.", "A shell's centre is the mean energy of the middle 80% of its filled states, over all its element's atoms, and its marks are the means around their 10% and 90% points. Its count includes its share of the bonds, so a formally empty shell has one too.", "Energies are from the valence-band top, and states are counted down to −17 eV. A shell may have gaps between its marks, so its centre is a mean and needn't be a level. Weight in a distant band can pull a mark far out, and the centre too.", "The shares of the highest filled and the lowest empty state are means over any states that are degenerate with them. Those within 0.3 eV can differ, since a flatter band nearby can outweigh that state.", "The remaining notes are on the crystal's structure and ground state.", "The crystal lies 75 meV per atom above another structure of this formula, one from the Materials Project in space group P2_1/c, whose strongest bonds, judged by their lengths, form layers.", "The gap in r²SCAN+rVV10 is typically 20 to 30% too narrow, by our tests."], "caution": "Some of these results are doubtful; see the notes after them.", "structure": {"cell": {"a": 10.353, "b": 7.689, "c": 8.401, "beta": 114.53}, "sites": [["Si", "4c", 0.071, 0, 0.2212], ["Si", "4c", 0.1661, 0.1691, 0.6226], ["S", "2a", 0, 0.1732, 0], ["S", "2b", 0, 0.3509, 0.5], ["S", "4c", 0.1559, 0.7672, 0.1556], ["S", "4c", 0.109, 0.9381, 0.7242], ["S", "4c", 0.2534, 0.6101, 0.5662]], "relaxed_in": "r²SCAN+rVV10", "starting_structure": "a calculated one from the Open Quantum Materials Database"}, "values": {"filled_shells": {"Si 3p": {"electrons_per_atom": 2.2, "centre_eV": null, "lower_mark_eV": null, "upper_mark_eV": -2.5}, "S 3p": {"electrons_per_atom": 4.6, "centre_eV": -2.67, "lower_mark_eV": -6.3, "upper_mark_eV": -0.6}}, "shares_within_0.3_eV_of_the_valence_band_top_percent": {"S 3p": 96, "Si 3p": 1, "the rest": 3}, "shares_within_0.3_eV_of_the_conduction_band_bottom_percent": {"Si 3p": 30, "S 3p": 25, "the rest": 45}, "shares_of_the_highest_filled_state_percent": {"S 3p": 97, "the rest": 3}, "shares_of_the_lowest_empty_state_percent": {"Si 3p": 36, "S 3p": 23, "the rest": 41}}, "ground_state": {"method": "r²SCAN+rVV10", "program": "our DFT code", "energy_above_hull_meV_per_atom": 75, "magnetic_order": "none"}, "notes_on_the_results": {"notes": ["Part of Si 3p lies far down, among the s bands, which pull its lower mark down to −13.3 eV, and can pull its centre too, which comes out at −6.81 eV, so neither is given as a value.", "The rest of the states lies in shells that aren't named, such as most elements' outer s, or in no orbital, as between the atoms. At the conduction-band bottom it is so large that the named shells are a poor description.", "The remaining notes are on the crystal's structure and ground state.", "The crystal's relaxation moved far from the starting structure.", "Another structure of this formula, a measured one (COD 1010272) in space group Ibam, whose strongest bonds, judged by their lengths, form chains, lies 69 meV per atom below the crystal."]}, "run_times": {"this_property": ["Our DFT code, r²SCAN+rVV10 single point with density of states (12 atoms, 100 k-points, 800-point k-mesh for the density of states): 39 s on 16 vCPUs (AMD EPYC)."]}}